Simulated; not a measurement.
{"formula": "TiSi2", "space_group": "Fddd", "property": "dilute substitutional solute", "of": {"solute": "Ge"}, "method": {"name": "r²SCAN supercell, relaxed in a fixed cell and corrected for its strain", "program": "dft", "known_error": "In pure non-magnetic metals, plain r²SCAN missed 22 measured heats of solution by 0.13 eV on average and up to 0.5, 32 changes of volume by 0.6 Å³ and up to 3.8, with transition metals' the worst, and 18 bindings with a vacancy by 0.07 eV and up to 0.2, and all three heats at saturation were 0.3 to 0.7 eV too high; no compound was checked."}, "notes": ["One atom of Ge took the place of one of Si or Ti in a supercell of 48 atoms that repeats every 9.5 Å, and the atoms were relaxed in the fixed cell. Each of two unlike sites was calculated.", "No site between the atoms was calculated. Each relaxation kept its starting symmetry, so a lower form with less would have been missed. Zero-point motion and the entropy of vibrations are left out.", "The remaining notes are on the crystal's structure and ground state.", "A real form can lie above another if it is made at high pressure or temperature. DFT can also misrank two forms, as r²SCAN puts rutile above anatase, and hcp Co above bcc."], "structure": {"origin_choice": 2, "cell": {"a": 4.777, "b": 8.229, "c": 8.523}, "sites": [["Ti", "8a", 0.125, 0.125, 0.125], ["Si", "16f", 0.125, 0.4624, 0.125]], "relaxed_in": "r²SCAN", "starting_structure": "a measured one from the Crystallography Open Database"}, "values": {"replaces": "Si", "heat_of_solution_from_its_element_eV": 0.32, "chemical_potential_of_the_replaced_atom_for_that_heat_from_its_element_eV": 0.0, "heat_of_solution_at_saturation_eV": 0.32, "change_of_volume_Å3_per_solute_atom": 2.6}, "ground_state": {"method": "r²SCAN", "program": "dft", "energy_above_hull_meV_per_atom": 23, "magnetic_order": "none"}, "notes_on_the_results": {"notes": ["Its heat of solution on Si is 0.32 eV, counted from Ge (space group Fd-3m). That is for the growth of the host that favours the solute most, with a chemical potential, counted from the element at 0 K, of 0.00 eV for Si, in equilibrium with solid TiSi from the Materials Project. It would be 3.43 eV on Ti, in the growth that favours each. None of the compounds of Ge that were calculated would form first in that growth, so the heat at saturation is the same. The higher that is, the less dissolves.", "Relaxing moves the nearest atoms: 5 Si by 0.04 Å outwards on average; 5 Ti by 0.01 Å outwards on average. By the cell's stress and the host's bulk modulus, each atom of Ge would swell the crystal by 2.6 Å³, or 18% of a mean atom's volume. No moment was put on the solute.", "The remaining notes are on the crystal's structure and ground state.", "The crystal lies 23 meV per atom above another structure of this formula, one from the Materials Project in space group Cmcm."]}, "run_times": {"this_property": ["Choice of a supercell: 3 s on 16 vCPUs (Intel Xeon).", "r²SCAN single point, 3 runs (6 atoms, 12×12×12 k-mesh): 8 to 13 s each on 4 vCPUs, summing to 33 s.", "r²SCAN single point, 4 runs (48 atoms): from 30 s (3×3×3 k-mesh, spin-polarised) to 77 s (6×6×6 k-mesh) on 16 vCPUs, summing to 3.6 min.", "r²SCAN relaxation in a fixed cell, 4 runs (48 atoms, 3×3×3 k-mesh): from 22 s (4 steps) to 30 s (5 steps) on 16 vCPUs (AMD EPYC), summing to 1.8 min.", "Together these used 89 vCPU-minutes.", "Its runs, timed or not, include those on the perfect crystal, but not any shared ones behind its elements' energies and its competing phases."]}}